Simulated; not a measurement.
{"material": "amorphous Fe₄₄Co₃₆B₂₀", "nominal_atomic_percent": {"B": 20.0, "Co": 36.0, "Fe": 44.0}, "how_its_cells_were_made": "The learned potential PET-OMat-S 1.0 cooled 4 melts of about 100 atoms (starting temperature 2300 to 2900 K) at 64 to 80 K/ps, with its pressure corrected to DFT's, to 45% of their starting temperature, and then to 300 K in a few ps. VASP, in r²SCAN at one k-point, with collinear spin from a ferromagnetic start, then relaxed each glass's atoms and volume at 0 K. So fast a quench leaves more disorder than a real glass has, and the composition may really crystallise or unmix.", "cell": "Number 4 of 4. One cell's values scatter about the glass's.", "atoms_in_the_cell": {"B": 20, "Co": 36, "Fe": 44}, "structure": {"method": "A learned potential's quench, relaxed in r²SCAN by VASP.", "cubic_cell_side_angstrom": 10.099, "positions_angstrom": {"B": [[2.8, 4.18, 3.7], [5.82, 9.06, 4.6], [0.51, 4.88, 6.3], [9.1, 9.59, 7.3], [7.38, 5.59, 8.95], [5.08, 2.28, 0.87], [3.72, 7.28, 2.94], [10.0, 3.94, 1.82], [3.24, 9.49, 0.97], [3.94, 8.2, 8.18], [9.04, 6.07, 3.73], [7.91, 1.38, 9.49], [2.38, 4.66, 9.75], [7.95, 1.69, 5.45], [9.84, 6.34, 10.09], [6.17, 5.27, 2.7], [8.78, 8.87, 2.55], [4.65, 1.55, 6.44], [2.41, 7.22, 8.0], [1.66, 0.34, 5.02]], "Co": [[1.67, 6.59, 10.0], [2.54, 8.9, 6.66], [5.14, 1.42, 2.81], [0.42, 3.14, 7.35], [6.04, 1.05, 4.9], [0.39, 7.87, 8.01], [1.23, 0.18, 0.55], [10.06, 1.42, 5.55], [4.13, 5.51, 1.88], [7.12, 5.69, 4.46], [8.36, 5.05, 0.53], [0.41, 4.25, 9.9], [7.42, 1.97, 3.01], [8.01, 6.97, 2.16], [3.97, 3.24, 7.48], [6.86, 9.57, 2.85], [4.88, 9.5, 9.54], [3.73, 0.33, 4.94], [3.87, 6.06, 9.21], [4.11, 7.87, 4.88], [8.5, 1.45, 7.49], [7.49, 9.75, 6.02], [3.64, 2.99, 2.26], [1.86, 5.24, 7.88], [0.13, 5.92, 1.93], [8.87, 0.5, 1.42], [6.15, 3.58, 4.0], [5.31, 4.65, 6.1], [8.22, 7.3, 9.48], [0.09, 7.71, 3.54], [8.19, 7.79, 7.18], [2.18, 8.7, 4.12], [1.85, 2.33, 4.03], [6.27, 3.68, 1.49], [4.14, 2.83, 4.83], [9.68, 2.43, 3.29]], "Fe": [[2.16, 6.19, 3.61], [9.32, 6.36, 5.72], [6.47, 0.85, 0.84], [6.19, 7.33, 5.9], [2.09, 8.01, 1.84], [9.96, 8.23, 0.97], [8.72, 3.69, 5.69], [9.18, 9.65, 9.34], [5.67, 4.6, 8.49], [2.34, 8.84, 9.33], [6.79, 8.53, 0.73], [2.19, 2.64, 8.97], [8.48, 2.74, 0.96], [9.98, 1.87, 9.42], [6.17, 5.98, 0.6], [0.89, 0.43, 7.74], [2.35, 1.85, 6.35], [8.62, 0.29, 4.08], [6.5, 2.72, 6.57], [9.51, 5.53, 8.07], [4.31, 7.64, 0.77], [1.14, 2.27, 1.5], [0.5, 4.61, 4.2], [7.0, 9.73, 8.39], [4.03, 6.46, 6.84], [3.49, 1.27, 0.35], [4.17, 3.86, 0.05], [5.81, 7.3, 3.01], [1.99, 4.52, 1.72], [1.61, 6.77, 5.89], [2.55, 4.4, 5.75], [2.74, 0.66, 2.64], [7.96, 7.97, 4.43], [0.54, 0.03, 3.06], [4.48, 5.57, 4.24], [8.26, 4.37, 2.87], [5.92, 7.31, 8.52], [8.03, 3.52, 8.62], [4.45, 9.23, 2.7], [0.1, 8.93, 5.65], [7.32, 5.4, 6.91], [5.12, 9.36, 6.76], [3.55, 0.62, 8.02], [5.8, 1.99, 8.9]]}}, "density": {"method": "The volume that VASP's r²SCAN gave after the learned potential's quench.", "known_error": "Against 31 measured amorphous metals it was 3% high on average, and its root-mean-square error in a change was 9%.", "g_per_cm3": 7.73}}